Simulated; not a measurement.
{"material": "amorphous SiO₂/largely crystalline HfO₂ with an oxide layer of Al, at 3.6×10¹⁴ cations/cm²", "family": "thinner and thicker dipole layers between amorphous silica and largely crystalline hafnia", "design": {"dopant": "Al", "codopant": null, "share": 50, "cations": 4}, "added_cations_1e14_per_cm2": {"Al": 3.63}, "method": "Learned potentials made this structure. NEP89 quenched the two films, and PET-MAD relaxed them, and then, with every mass set to 25 u, melted the middle of the stack at 5000 K, held it at 3200 K for 4.5 ps, cooled it to 1400 K in 9 ps and then to 100 K, and relaxed it. r²SCAN at 500 eV (PAW, Γ point, dipole correction) then relaxed it for up to 12 steps, towards 0.12 eV/Å. Atoms tagged 0 stayed where the potentials put them, and those tagged 2 moved as one body. The undoped stacks' and crystalline oxides' values were calculated beforehand in the DFT code, with the same PAW files. A threshold shift is the vacuum step of a blank, which is the same stack with a layer of HfO₂, less this stack's. The blank's layer has as many cations as this one. What HSE06 adds to the blank is taken from a blank with eight. No cell was tested for whether bonds still join the silica to the hafnia.", "check_against_measurements": "At this dose the method failed its check. With La, Al and Y, mean shifts from the blank were 0.165 V off, where predicting no shift gives 0.166, though the three came out in the measured order. From the stack with no layer, which wasn't the check's zero, they were 0.05 V off. The measured values were interpolated or scaled from other doses, and the other elements and quantities are unchecked at this one. Measured with Al alone, in other stacks: +40 mV for each 10¹⁴/cm² (Suarez-Segovia et al., IEEE Electron Device Letters), and +0.12 V for 0.56 nm of its oxide (Zheng et al., IEEE Transactions on Electron Devices, 2022).", "limits": "There is no silicon channel, gate metal or fixed charge, and the layer was put at the interface by hand. The potentials have no explicit long-range electrostatics. PET-MAD's energies favour large dipoles more than r²SCAN's do, so it probably exaggerates differences between layers. The slab's free faces can set its gap. The melt's height is fixed by an assumed volume for each oxide, which the added thickness mostly repeats.", "note": "This is one small glass. Its step scatters from glass to glass by 0.6 to 1.2 V, depending on the layer, so only the mean of many is a prediction. A state's shares are as the DFT code divides it among the atoms, and another division would give other shares.", "zero_of_the_shifts": "The blank only adds HfO₂ to HfO₂, which should shift nothing, yet its vacuum step lies 0.21 ± 0.05 V from that of the stack with no layer, for an unknown cause. So the zero of these shifts is unsure by about that much, and those from the blank were mostly more negative than the measured ones.", "threshold_shift_of_all_cells_V": {"mean": 0.254, "standard_error": 0.081, "cells": 128, "mean_from_the_stack_with_no_layer": 0.468}, "r2SCAN": {"vacuum_step_hafnia_less_silica_eV": -1.16, "slab_gap_eV": 4.083, "highest_filled_state_shares": {"O": 0.95, "Si": 0.0, "Hf": 0.05, "Al": 0.0}, "lowest_empty_state_shares": {"O": 0.4, "Si": 0.0, "Hf": 0.59, "Al": 0.01}, "threshold_shift_V": -0.112, "largest_force_left_eV_per_angstrom": 0.081, "dopants": {"Al": {"effective_coordination_number": 3.9, "oxygen_bond_angstrom": 1.755, "share_of_its_oxygens_on_Si": 0.85, "share_of_its_oxygens_on_Hf": 0.23}}, "Si_O_Si_bridges": 38, "oxygens_on_one_Si": 20, "O_O_bonds": 0}, "structure_from_the_learned_potentials": {"cell_angstrom": [10.5, 10.5, 28.0], "elements": "O Si O O O Si Si Si Si O O Si O O O O Si O O O O O O Si O Si O O O O O Si O O O O Si O O Si O O Si O Si Si O O O Si Si Si Si O Si Si O Si O O O Si Si O O O O O O O O O O Hf O O O Hf Hf Hf O O O Hf O O O O Hf Hf Hf Hf O Hf Hf O O O O O Hf Hf O O O Hf Hf Hf O O O O O O O Hf O O O O O O O Hf O O Hf Hf Hf O O Hf O O O O Hf O O O O O O Hf O O O Al Al O O O Al Al", "tags": "1001110111111100000110001101011101111010101110000101000111010000011100012222111221212111111121221122212122212222111211122112121221112211221122121111111111", "positions_angstrom": [[2.938, 9.029, 11.891], [4.524, 10.298, 6.058], [1.972, 4.996, 6.604], [3.58, 0.186, 10.053], [1.826, 4.193, 10.994], [4.668, 4.087, 12.788], [3.104, 3.962, 7.175], [8.846, 5.624, 11.68], [6.64, 9.655, 12.398], [0.908, 8.437, 10.41], [8.504, 6.227, 13.134], [1.944, 6.934, 13.968], [3.416, 4.062, 13.808], [5.398, 7.261, 11.527], [4.598, 0.019, 7.696], [3.506, 0.895, 5.395], [0.924, 6.164, 7.07], [7.426, 4.479, 6.452], [9.435, 8.549, 8.768], [7.522, 4.888, 11.036], [5.187, 10.369, 12.139], [1.912, 10.171, 7.0], [0.801, 6.593, 8.639], [9.848, 1.529, 6.403], [10.065, 9.706, 12.393], [7.378, 9.429, 15.309], [3.828, 8.836, 5.834], [5.621, 2.413, 15.401], [4.62, 3.964, 6.508], [1.07, 3.237, 13.467], [2.93, 6.485, 10.49], [10.393, 7.534, 9.598], [3.237, 8.404, 8.353], [4.346, 4.458, 11.227], [7.319, 8.746, 11.25], [1.156, 5.651, 13.36], [3.624, 0.019, 11.659], [7.57, 10.186, 7.652], [6.524, 9.148, 13.925], [2.565, 8.672, 6.879], [7.733, 0.461, 12.461], [9.697, 3.078, 6.809], [6.37, 1.704, 16.662], [5.467, 8.896, 9.51], [6.299, 7.797, 10.334], [2.15, 1.126, 6.278], [9.974, 0.565, 7.716], [9.91, 5.659, 6.686], [6.497, 2.114, 7.039], [3.117, 4.913, 10.25], [7.138, 0.727, 6.468], [9.236, 0.396, 11.606], [8.919, 4.444, 7.158], [8.658, 4.427, 8.776], [4.135, 9.626, 8.981], [7.264, 5.045, 9.445], [6.923, 6.67, 9.342], [0.922, 4.37, 12.318], [6.092, 4.233, 8.654], [3.393, 7.001, 13.382], [2.488, 2.455, 7.174], [8.942, 10.105, 8.534], [6.124, 3.7, 7.11], [1.508, 7.546, 6.396], [8.492, 1.073, 5.623], [1.991, 6.622, 15.548], [8.839, 0.225, 10.053], [9.459, 6.713, 10.644], [3.309, 4.565, 8.64], [6.03, 0.002, 5.522], [0.724, 1.404, 5.546], [2.602, 1.015, 12.346], [3.648, 2.63, 20.787], [5.398, 3.747, 21.068], [0.151, 5.157, 20.586], [5.391, 5.118, 22.537], [8.662, 9.059, 18.937], [7.21, 4.545, 18.173], [6.887, 7.84, 18.362], [7.151, 1.164, 22.178], [7.149, 10.407, 20.596], [0.016, 0.993, 17.593], [1.897, 10.368, 22.55], [6.718, 1.935, 13.83], [7.146, 7.881, 20.778], [5.322, 8.976, 18.971], [10.183, 1.632, 11.89], [2.55, 1.41, 18.03], [1.733, 0.68, 16.338], [3.912, 0.006, 18.474], [10.301, 5.839, 18.583], [3.913, 5.077, 18.434], [3.636, 5.158, 20.586], [7.41, 5.126, 14.39], [8.902, 3.746, 21.071], [8.895, 5.121, 22.538], [5.429, 3.802, 18.959], [8.408, 6.349, 18.523], [8.904, 10.368, 22.548], [5.399, 10.369, 22.551], [5.396, 8.999, 21.078], [2.131, 4.346, 15.281], [3.645, 10.406, 20.594], [1.926, 9.292, 18.893], [0.151, 2.631, 20.789], [3.642, 6.409, 22.172], [1.899, 3.748, 21.074], [0.55, 2.997, 17.959], [0.15, 10.408, 20.59], [0.144, 7.882, 20.782], [5.402, 2.311, 22.597], [1.891, 7.561, 22.601], [1.377, 2.659, 16.061], [2.71, 6.66, 18.388], [5.413, 0.936, 17.668], [3.65, 1.162, 22.178], [3.24, 9.696, 16.668], [9.263, 3.879, 18.848], [5.69, 6.224, 18.248], [1.901, 2.311, 22.605], [5.396, 7.558, 22.6], [7.175, 0.555, 15.621], [0.367, 4.791, 16.97], [7.143, 6.411, 22.167], [8.895, 9.194, 14.942], [7.141, 5.157, 20.582], [2.125, 7.972, 17.151], [8.896, 8.999, 21.074], [0.15, 1.16, 22.178], [7.336, 5.242, 16.313], [1.043, 8.265, 13.666], [10.433, 9.666, 18.423], [7.152, 2.632, 20.784], [8.892, 7.561, 22.598], [5.722, 5.094, 13.492], [1.908, 3.964, 18.992], [1.894, 8.999, 21.075], [3.644, 7.882, 20.787], [5.38, 2.626, 12.641], [3.487, 4.457, 16.63], [1.895, 5.119, 22.548], [8.9, 2.312, 22.604], [8.018, 3.306, 13.989], [0.144, 6.413, 22.171], [0.237, 7.644, 17.868], [6.876, 8.527, 16.519], [9.921, 4.448, 11.816], [3.723, 7.356, 11.733], [1.06, 1.583, 12.975], [7.405, 2.676, 17.36], [0.681, 9.405, 16.284], [0.884, 0.532, 14.38], [1.11, 8.954, 11.979], [0.002, 9.499, 14.547]]}, "structure_after_r2SCAN": {"cell_angstrom": [10.5, 10.5, 28.0], "elements": "O Si O O O Si Si Si Si O O Si O O O O Si O O O O O O Si O Si O O O O O Si O O O O Si O O Si O O Si O Si Si O O O Si Si Si Si O Si Si O Si O O O Si Si O O O O O O O O O O Hf O O O Hf Hf Hf O O O Hf O O O O Hf Hf Hf Hf O Hf Hf O O O O O Hf Hf O O O Hf Hf Hf O O O O O O O Hf O O O O O O O Hf O O Hf Hf Hf O O Hf O O O O Hf O O O O O O Hf O O O Al Al O O O Al Al", "tags": "1001110111111100000110001101011101111010101110000101000111010000011100012222111221212111111121221122212122212222111211122112121221112211221122121111111111", "positions_angstrom": [[3.012, 8.839, 11.889], [4.524, 10.298, 6.058], [1.972, 4.996, 6.604], [3.656, 0.11, 10.154], [1.893, 3.826, 10.901], [4.715, 3.903, 12.711], [3.104, 3.962, 7.175], [8.965, 5.488, 11.622], [6.74, 9.35, 12.374], [0.959, 8.518, 10.307], [8.696, 5.922, 13.154], [2.027, 6.535, 13.815], [3.428, 3.847, 13.677], [5.4, 7.108, 11.317], [4.598, 0.019, 7.696], [3.506, 0.895, 5.395], [0.924, 6.164, 7.07], [7.426, 4.479, 6.452], [9.435, 8.549, 8.768], [7.543, 4.943, 10.998], [5.289, 10.144, 12.265], [1.912, 10.171, 7.0], [0.801, 6.593, 8.639], [9.848, 1.529, 6.403], [10.079, 9.376, 12.398], [7.491, 8.933, 15.221], [3.828, 8.836, 5.834], [5.629, 1.886, 15.37], [4.62, 3.964, 6.508], [1.041, 3.023, 13.43], [2.787, 6.292, 10.601], [10.42, 7.553, 9.591], [3.237, 8.404, 8.353], [4.397, 4.364, 11.174], [7.373, 8.563, 11.129], [1.197, 5.472, 12.962], [3.715, -0.168, 11.752], [7.57, 10.186, 7.652], [6.714, 8.622, 13.801], [2.565, 8.672, 6.879], [7.812, 0.164, 12.49], [9.697, 3.078, 6.809], [6.49, 1.161, 16.558], [5.498, 8.885, 9.433], [6.313, 7.726, 10.179], [2.15, 1.126, 6.278], [9.974, 0.565, 7.716], [9.91, 5.659, 6.686], [6.497, 2.114, 7.039], [3.096, 4.752, 10.26], [7.138, 0.727, 6.468], [9.312, 0.129, 11.634], [8.919, 4.444, 7.158], [8.658, 4.427, 8.776], [4.135, 9.626, 8.981], [7.274, 5.048, 9.411], [6.979, 6.651, 9.173], [0.924, 4.072, 12.177], [6.092, 4.233, 8.654], [3.515, 6.747, 13.359], [2.488, 2.455, 7.174], [8.942, 10.105, 8.534], [6.124, 3.7, 7.11], [1.508, 7.546, 6.396], [8.492, 1.073, 5.623], [2.022, 6.083, 15.371], [8.856, 0.148, 10.08], [9.592, 6.671, 10.689], [3.309, 4.565, 8.64], [6.03, 0.002, 5.522], [0.724, 1.404, 5.546], [2.756, 0.83, 12.522], [3.903, 1.942, 20.655], [5.654, 3.059, 20.936], [0.407, 4.469, 20.454], [5.647, 4.43, 22.405], [8.912, 8.412, 18.794], [7.452, 3.945, 18.064], [7.14, 7.228, 18.209], [7.406, 0.476, 22.046], [7.404, 9.719, 20.464], [0.251, 0.389, 17.47], [2.152, 9.68, 22.418], [6.648, 1.592, 13.713], [7.401, 7.193, 20.647], [5.572, 8.34, 18.844], [10.316, 1.316, 11.93], [2.748, 0.755, 17.948], [2.011, 0.086, 16.216], [4.144, -0.644, 18.367], [10.551, 5.227, 18.478], [4.172, 4.468, 18.324], [3.892, 4.47, 20.455], [7.518, 4.79, 14.309], [9.157, 3.058, 20.939], [9.15, 4.432, 22.406], [5.669, 3.165, 18.825], [8.667, 5.731, 18.434], [9.159, 9.68, 22.416], [5.654, 9.68, 22.419], [5.651, 8.31, 20.946], [2.268, 3.887, 15.288], [3.9, 9.718, 20.462], [2.169, 8.638, 18.762], [0.406, 1.943, 20.657], [3.897, 5.721, 22.04], [2.154, 3.06, 20.943], [0.801, 2.354, 17.838], [0.405, 9.72, 20.458], [0.4, 7.194, 20.65], [5.657, 1.623, 22.466], [2.146, 6.873, 22.47], [1.699, 2.082, 15.96], [2.942, 6.036, 18.231], [5.617, 0.373, 17.626], [3.905, 0.473, 22.046], [3.491, 9.081, 16.546], [9.517, 3.242, 18.712], [5.938, 5.606, 18.169], [2.156, 1.622, 22.473], [5.652, 6.87, 22.468], [7.209, 0.043, 15.478], [0.63, 4.19, 16.855], [7.399, 5.723, 22.035], [9.042, 8.745, 15.004], [7.396, 4.469, 20.45], [2.353, 7.361, 17.011], [9.152, 8.311, 20.942], [0.406, 0.472, 22.046], [7.559, 4.744, 16.232], [1.152, 7.914, 13.582], [10.673, 9.047, 18.279], [7.408, 1.944, 20.652], [9.147, 6.873, 22.467], [5.795, 4.856, 13.456], [2.169, 3.313, 18.862], [2.15, 8.311, 20.943], [3.899, 7.194, 20.656], [5.378, 2.421, 12.542], [3.741, 3.956, 16.488], [2.15, 4.431, 22.417], [9.155, 1.623, 22.473], [7.967, 2.945, 13.861], [0.4, 5.725, 22.04], [0.476, 7.022, 17.726], [6.984, 7.964, 16.384], [9.937, 4.199, 11.597], [3.767, 7.154, 11.712], [1.148, 1.321, 13.062], [7.597, 2.12, 17.171], [0.931, 8.837, 16.163], [0.955, 0.124, 14.35], [1.171, 8.704, 11.953], [0.102, 9.077, 14.492]]}, "run_times": ["melt and quench of 2 cells with the learned potential PET-MAD, 64 runs (154 atoms): 1,910 to 7,190 s each on 4 vCPUs (AMD EPYC, Intel Xeon).", "r²SCAN relaxation, 128 runs (154 atoms): 103 to 840 s each on 16 vCPUs (AMD EPYC, Intel Xeon).", "HSE06 single point, 4 runs (154 atoms): 361 to 595 s each on 16 vCPUs (AMD EPYC)."]}